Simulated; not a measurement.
{"formula": "Cs5SiP3", "space_group": "Pnma", "property": "electric field gradients and quadrupole couplings", "method": {"name": "r²SCAN+rVV10", "program": "dft", "known_error": "In our tests on 74 crystals, 83 quadrupole couplings of various elements lay typically 10% from the measured ones, and within 25% four times in five, though small ones can be far off."}, "notes": ["The gradients are for atoms at rest. Vzz is the tensor's principal value of largest size. A coupling is the size of eQVzz/h, for the isotope's tabulated quadrupole moment Q (Stone, IAEA, INDC(NDS)-0833, 2021). A site's number counts its element's sites in the structure's order."], "caution": "Some of these results are doubtful; see the notes after them.", "structure": {"cell": {"a": 14.034, "b": 5.961, "c": 15.394}, "sites": [["Cs", "4c", 0.0468, 0.25, 0.1543], ["Cs", "4c", 0.0625, 0.25, 0.4529], ["Cs", "4c", 0.1199, 0.25, 0.6884], ["Cs", "4c", 0.2762, 0.25, 0.2966], ["Cs", "4c", 0.3543, 0.25, 0.5513], ["Si", "4c", 0.2604, 0.25, 0.9367], ["P", "4c", 0.1062, 0.25, 0.9152], ["P", "4c", 0.3066, 0.25, 0.0723], ["P", "4c", 0.3634, 0.25, 0.8292]], "relaxed_in": "r²SCAN+rVV10", "starting_structure": "a measured one from the Crystallography Open Database"}, "values": {"sites": {"Cs1": {"Vzz_1e21_V_per_m2": 1.96, "asymmetry": 0.51, "Vzz_axis": "towards a neighbouring P", "isotope": "133Cs", "quadrupole_coupling_size_MHz": 0.163, "highest_NQR_line_MHz": 0.034}, "Cs2": {"Vzz_1e21_V_per_m2": 6.72, "asymmetry": 0.63, "Vzz_axis": "at 84° to its shortest bond (to P)", "isotope": "133Cs", "quadrupole_coupling_size_MHz": 0.557, "highest_NQR_line_MHz": 0.114}, "Cs3": {"Vzz_1e21_V_per_m2": 5.65, "asymmetry": 0.06, "Vzz_axis": "along b", "isotope": "133Cs", "quadrupole_coupling_size_MHz": 0.468, "highest_NQR_line_MHz": 0.1}, "Cs4": {"Vzz_1e21_V_per_m2": -10.4, "asymmetry": 0.91, "Vzz_axis": "along b", "isotope": "133Cs", "quadrupole_coupling_size_MHz": 0.862, "highest_NQR_line_MHz": 0.168}, "Cs5": {"Vzz_1e21_V_per_m2": 8.21, "asymmetry": 0.54, "Vzz_axis": "at 59° to its shortest bond (to P)", "isotope": "133Cs", "quadrupole_coupling_size_MHz": 0.681, "highest_NQR_line_MHz": 0.141}, "Si": {"Vzz_1e21_V_per_m2": 6.12, "asymmetry": 0.08}, "P1": {"Vzz_1e21_V_per_m2": -5.93, "asymmetry": 0.3}, "P2": {"Vzz_1e21_V_per_m2": -5.08, "asymmetry": 0.32}, "P3": {"Vzz_1e21_V_per_m2": -5.44, "asymmetry": 0.67}}}, "ground_state": {"method": "r²SCAN+rVV10", "program": "dft", "energy_above_hull_meV_per_atom": 0, "magnetic_order": "none"}, "notes_on_the_results": {"notes": ["Where the asymmetry is near 1, Vzz's sign and axis say little.", "The remaining notes are on the crystal's structure and ground state.", "At its size, the gap in r²SCAN+rVV10 is typically 20 to 40% too narrow, by our tests, and can be under half the real one."]}, "run_times": {"this_property": ["r²SCAN+rVV10 single point with electric field gradients (36 atoms, 32 k-points): 45 s on 16 vCPUs (AMD EPYC)."]}}